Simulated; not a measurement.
{"material": "Cu(111) on B-ended ScB₂(0001) (aluminium diboride structure)", "family": "metal films on borides", "design": {"metal": "Cu(111)", "substrate": "ScB2(0001):B"}, "interface": "Cu(111) on B-ended ScB₂(0001) (aluminium diboride structure)", "metal_structure": "fcc", "model": "A clean film on a clean face, at 0 K. It is strained to a common cell with at least six of its atoms to a layer, and never to a smaller one or a multiple of that, even where the two lattices match, so it usually meets the face at many different sites. The work of adhesion is the work to part them, or twice the metal's surface energy if that is less. The contact angle follows from it by the Young–Dupré equation.", "method": "r²SCAN+rVV10 with PAW at 450 eV, in the DFT code. The learned potential PET-MAD searched for the face's reconstruction and the film's placing, and DFT relaxed the lowest that it found, with the ceramic's lower half held and the film's outer layers rigid. There is no dipole correction. Each material's crystal and surface energy, and an insulator's band edges, were calculated once beforehand, and aren't among this design's timed runs.", "check_against_measurements": {"summary": "The work of adhesion was compared with published wetting, mostly read at second hand (Samsonov 1973, Passerone 2006 and 2007, and others). Nearly all is of liquid drops, whose works were divided by 0.78, the median ratio of the liquids' measured tensions to the calculated surface energies. On 18 pairs, changes were 1.21 J/m² off, against 1.36 for predicting none. All 18 were calculated to wet fully, though 13 were measured at over 90°, perhaps on oxidised faces. Each value is then twice the metal's surface energy, whatever the substrate. With one disputed pair, Cu on TiB₂, the method is no better than predicting no change. The height is unchecked. Those pairs are all on TiB₂, ZrB₂ and HfB₂, so the other borides are unchecked, as are films of Sb, Bi and compounds.", "properties": {"work of adhesion": {"bar": "missed, with an error in a change of 1.21 J/m² where at most 0.45 was allowed, and 55% of signs right where 80% were needed", "least_change_taken_as_resolved": "1.3 J/m²"}}}, "warnings": ["This face's ending names its highest atoms, or an ionic crystal's highest cation, which needn't make up its whole outer plane."], "work_of_adhesion_J_per_m2": 3.71, "work_to_part_J_per_m2": 4.26, "work_to_part_before_sides_relax_J_per_m2": 4.46, "work_to_part_by_PET_MAD_J_per_m2": 3.8, "given_back_as_sides_relax_J_per_m2": {"film": 0.1, "ceramic": 0.11}, "contact_angle_degrees": 0, "metal_surface_energy_J_per_m2": 1.85, "ceramic_surface_energy_mean_of_both_faces_J_per_m2": 3.67, "first_layer_above_highest_ceramic_atom_angstrom": 1.77, "first_layer_to_nearest_ceramic_atom": {"Cu–B": {"least_angstrom": 2.03, "mean_angstrom": 2.1, "film_atoms": 14, "film_atoms_near_the_least": 14, "near_means_within_angstrom": 0.35}, "Cu–Sc": {"least_angstrom": 3.23, "mean_angstrom": 3.68, "film_atoms": 14, "film_atoms_near_the_least": 4, "near_means_within_angstrom": 0.35}}, "in_the_top_angstrom_of_a_cell_of_the_bare_face": "2 B", "area_angstrom2": 76.8, "film_principal_strains": [0.0524, -0.0504], "angle_as_laid_between_film_shortest_in_plane_bond_and_face_shortest_repeat_degrees": 8.9, "k_mesh": [3, 3, 1], "crystals": ["ScB₂ is indexed in P6/mmm, with a = 3.139 Å, c = 3.518 Å, as DFT relaxed it. It started from the Crystallography Open Database's entry 1510831, which PET-MAD relaxed first."], "structure_relaxed_by_PET_MAD": {"cell_angstrom": [[6.279, 5.438, 0.0], [-4.709, 8.156, 0.0], [0.0, 0.0, 27.822]], "elements": ["B", "B", "B", "B", "B", "B", "B", "B", "B", "B", "B", "B", "B", "B", "B", "B", "B", "B", "Sc", "Sc", "Sc", "Sc", "Sc", "Sc", "Sc", "Sc", "Sc", "B", "B", "B", "B", "B", "B", "B", "B", "B", "B", "B", "B", "B", "B", "B", "B", "B", "B", "Sc", "Sc", "Sc", "Sc", "Sc", "Sc", "Sc", "Sc", "Sc", "B", "B", "B", "B", "B", "B", "B", "B", "B", "B", "B", "B", "B", "B", "B", "B", "B", "B", "Sc", "Sc", "Sc", "Sc", "Sc", "Sc", "Sc", "Sc", "Sc", "Cu", "Cu", "Cu", "Cu", "Cu", "Cu", "Cu", "Cu", "Cu", "Cu", "Cu", "Cu", "Cu", "Cu", "Cu", "Cu", "Cu", "Cu", "Cu", "Cu", "Cu", "Cu", "Cu", "Cu", "Cu", "Cu", "Cu", "Cu", "Cu", "Cu", "Cu", "Cu", "Cu", "Cu", "Cu", "Cu", "Cu", "Cu", "Cu", "Cu", "Cu", "Cu", "Cu", "Cu", "Cu", "Cu", "Cu", "Cu", "Cu", "Cu", "Cu", "Cu", "Cu", "Cu", "Cu", "Cu"], "positions_angstrom": [[3.169, 9.069, 14.242], [-1.577, 6.346, 14.246], [-0.013, 9.092, 14.335], [4.71, 6.327, 14.173], [0.037, 3.647, 14.284], [1.545, 6.373, 14.24], [1.566, 11.728, 14.257], [-3.137, 9.04, 14.307], [3.135, 3.618, 14.34], [-1.539, 4.531, 14.269], [-0.023, 7.274, 14.256], [1.596, 9.943, 14.231], [-0.03, 1.808, 14.331], [1.576, 4.581, 14.245], [3.156, 7.244, 14.345], [-3.161, 7.215, 14.256], [-1.586, 9.966, 14.194], [4.728, 4.531, 14.272], [3.152, 10.862, 12.547], [-1.587, 8.156, 12.558], [-0.003, 10.871, 12.55], [4.728, 8.16, 12.556], [0.002, 5.456, 12.55], [1.569, 8.162, 12.552], [6.281, 5.422, 12.555], [1.566, 2.726, 12.57], [3.136, 5.444, 12.55], [3.144, 9.058, 10.765], [-1.568, 6.342, 10.763], [-0.0, 9.06, 10.768], [4.712, 6.341, 10.768], [0.005, 3.624, 10.766], [1.572, 6.345, 10.765], [1.57, 11.775, 10.764], [-3.139, 9.06, 10.768], [3.14, 3.622, 10.769], [-1.565, 4.528, 10.765], [-0.001, 7.251, 10.765], [1.571, 9.965, 10.766], [0.002, 1.81, 10.77], [1.571, 4.531, 10.767], [3.142, 7.25, 10.767], [-3.14, 7.245, 10.765], [-1.572, 9.967, 10.77], [4.71, 4.528, 10.768], [-3.139, 5.438, 9.002], [-1.57, 8.156, 9.002], [-0.0, 10.875, 9.002], [-1.57, 2.719, 9.002], [-0.0, 5.438, 9.002], [1.57, 8.156, 9.002], [0.0, 0.0, 9.002], [1.57, 2.719, 9.002], [3.139, 5.438, 9.002], [3.14, 9.063, 7.219], [-1.569, 6.344, 7.219], [0.0, 9.063, 7.219], [4.709, 6.344, 7.219], [0.0, 3.625, 7.219], [1.57, 6.344, 7.219], [1.57, 11.782, 7.219], [-3.139, 9.063, 7.219], [3.14, 3.625, 7.219], [-1.57, 4.531, 7.218], [-0.001, 7.25, 7.218], [1.569, 9.969, 7.218], [-0.001, 1.812, 7.218], [1.569, 4.531, 7.218], [3.139, 7.25, 7.218], [-3.14, 7.25, 7.218], [-1.57, 9.969, 7.218], [4.708, 4.531, 7.218], [3.139, 10.875, 5.5], [-1.57, 8.156, 5.5], [-0.0, 10.875, 5.5], [4.709, 8.156, 5.5], [-0.0, 5.437, 5.5], [1.57, 8.156, 5.5], [1.57, 13.594, 5.5], [1.57, 2.718, 5.5], [3.139, 5.437, 5.5], [0.007, 14.702, 16.191], [0.658, 17.018, 16.154], [-1.184, 18.96, 15.872], [1.778, 12.765, 16.075], [3.17, 17.385, 16.157], [1.429, 19.289, 15.802], [-0.438, 21.327, 15.965], [2.456, 15.081, 16.244], [3.854, 19.724, 16.173], [2.005, 21.647, 16.203], [4.93, 15.48, 16.219], [-1.806, 16.619, 16.218], [2.659, 24.0, 16.183], [5.616, 17.798, 16.239], [0.535, 13.331, 18.214], [1.152, 15.688, 18.235], [-0.644, 17.633, 18.193], [-2.387, 19.538, 18.158], [3.625, 16.062, 18.245], [1.83, 18.018, 18.168], [0.076, 19.928, 18.051], [2.997, 13.697, 18.188], [4.31, 18.387, 18.239], [2.516, 20.31, 18.202], [0.709, 22.254, 18.219], [4.981, 20.714, 18.234], [3.169, 22.65, 18.236], [6.112, 16.436, 18.255], [0.997, 11.994, 20.266], [1.67, 14.325, 20.266], [-0.124, 16.267, 20.266], [-1.918, 18.209, 20.266], [4.136, 14.713, 20.266], [2.342, 16.655, 20.266], [0.548, 18.597, 20.266], [-1.246, 20.539, 20.266], [4.809, 17.044, 20.266], [3.015, 18.986, 20.266], [1.221, 20.928, 20.266], [5.482, 19.374, 20.266], [3.688, 21.316, 20.266], [1.894, 23.258, 20.266], [0.249, 14.843, 22.322], [0.922, 17.173, 22.322], [-0.872, 19.115, 22.322], [2.043, 12.901, 22.322], [3.389, 17.562, 22.322], [1.595, 19.504, 22.322], [-0.199, 21.446, 22.322], [2.716, 15.231, 22.322], [4.061, 19.892, 22.322], [2.268, 21.834, 22.322], [5.183, 15.62, 22.322], [-1.545, 16.785, 22.322], [2.94, 24.164, 22.322], [5.855, 17.95, 22.322]]}, "structure_relaxed_by_DFT": {"cell_angstrom": [[6.279, 5.438, 0.0], [-4.709, 8.156, 0.0], [0.0, 0.0, 27.822]], "elements": ["B", "B", "B", "B", "B", "B", "B", "B", "B", "B", "B", "B", "B", "B", "B", "B", "B", "B", "Sc", "Sc", "Sc", "Sc", "Sc", "Sc", "Sc", "Sc", "Sc", "B", "B", "B", "B", "B", "B", "B", "B", "B", "B", "B", "B", "B", "B", "B", "B", "B", "B", "Sc", "Sc", "Sc", "Sc", "Sc", "Sc", "Sc", "Sc", "Sc", "B", "B", "B", "B", "B", "B", "B", "B", "B", "B", "B", "B", "B", "B", "B", "B", "B", "B", "Sc", "Sc", "Sc", "Sc", "Sc", "Sc", "Sc", "Sc", "Sc", "Cu", "Cu", "Cu", "Cu", "Cu", "Cu", "Cu", "Cu", "Cu", "Cu", "Cu", "Cu", "Cu", "Cu", "Cu", "Cu", "Cu", "Cu", "Cu", "Cu", "Cu", "Cu", "Cu", "Cu", "Cu", "Cu", "Cu", "Cu", "Cu", "Cu", "Cu", "Cu", "Cu", "Cu", "Cu", "Cu", "Cu", "Cu", "Cu", "Cu", "Cu", "Cu", "Cu", "Cu", "Cu", "Cu", "Cu", "Cu", "Cu", "Cu", "Cu", "Cu", "Cu", "Cu", "Cu", "Cu"], "positions_angstrom": [[3.171, 9.074, 14.178], [-1.581, 6.343, 14.164], [-0.013, 9.08, 14.244], [4.706, 6.328, 14.13], [0.027, 3.655, 14.199], [1.533, 6.377, 14.166], [1.569, 11.731, 14.18], [-3.142, 9.033, 14.23], [3.124, 3.626, 14.26], [-1.54, 4.542, 14.18], [-0.029, 7.265, 14.177], [1.595, 9.942, 14.161], [-0.023, 1.812, 14.253], [1.57, 4.582, 14.174], [3.147, 7.245, 14.265], [-3.156, 7.212, 14.178], [-1.591, 9.961, 14.146], [4.731, 4.522, 14.207], [3.15, 10.858, 12.51], [-1.59, 8.156, 12.529], [-0.006, 10.864, 12.537], [4.725, 8.157, 12.544], [-0.003, 5.455, 12.508], [1.568, 8.16, 12.532], [6.276, 5.421, 12.538], [1.566, 2.725, 12.557], [3.136, 5.446, 12.533], [3.14, 9.058, 10.755], [-1.571, 6.346, 10.745], [-0.005, 9.062, 10.75], [4.708, 6.345, 10.762], [0.002, 3.625, 10.757], [1.571, 6.348, 10.753], [1.567, 11.778, 10.752], [-3.147, 9.064, 10.756], [3.138, 3.626, 10.755], [-1.565, 4.529, 10.747], [-0.002, 7.255, 10.752], [1.569, 9.967, 10.753], [0.003, 1.812, 10.757], [1.572, 4.531, 10.756], [3.142, 7.252, 10.751], [-3.145, 7.248, 10.75], [-1.572, 9.969, 10.762], [4.706, 4.527, 10.756], [-3.139, 5.438, 9.002], [-1.57, 8.156, 9.002], [0.0, 10.875, 9.002], [-1.57, 2.719, 9.002], [0.0, 5.438, 9.002], [1.57, 8.156, 9.002], [0.0, 0.0, 9.002], [1.57, 2.719, 9.002], [3.139, 5.438, 9.002], [3.14, 9.063, 7.219], [-1.569, 6.344, 7.219], [0.0, 9.063, 7.219], [4.709, 6.344, 7.219], [0.0, 3.625, 7.219], [1.57, 6.344, 7.219], [1.57, 11.782, 7.219], [-3.139, 9.063, 7.219], [3.14, 3.625, 7.219], [-1.57, 4.531, 7.218], [-0.001, 7.25, 7.218], [1.569, 9.969, 7.218], [-0.001, 1.812, 7.218], [1.569, 4.531, 7.218], [3.139, 7.25, 7.218], [-3.14, 7.25, 7.218], [-1.57, 9.969, 7.218], [4.708, 4.531, 7.218], [3.139, 10.875, 5.5], [-1.57, 8.156, 5.5], [0.0, 10.875, 5.5], [4.709, 8.156, 5.5], [0.0, 5.437, 5.5], [1.57, 8.156, 5.5], [1.57, 13.594, 5.5], [1.57, 2.718, 5.5], [3.139, 5.437, 5.5], [0.001, 14.699, 16.144], [0.632, 17.006, 16.046], [-1.207, 18.958, 15.782], [1.757, 12.791, 15.976], [3.154, 17.366, 16.067], [1.423, 19.283, 15.73], [-0.44, 21.331, 15.889], [2.455, 15.086, 16.164], [3.863, 19.702, 16.076], [2.008, 21.649, 16.108], [4.927, 15.472, 16.161], [-1.835, 16.615, 16.142], [2.641, 24.017, 16.096], [5.604, 17.791, 16.163], [0.538, 13.332, 18.129], [1.162, 15.693, 18.144], [-0.642, 17.637, 18.095], [-2.387, 19.547, 18.064], [3.635, 16.061, 18.162], [1.829, 18.017, 18.067], [0.082, 19.928, 17.961], [3.009, 13.7, 18.092], [4.308, 18.385, 18.149], [2.527, 20.312, 18.101], [0.728, 22.252, 18.134], [4.983, 20.717, 18.142], [3.174, 22.662, 18.148], [6.116, 16.438, 18.173], [0.997, 11.988, 20.162], [1.67, 14.319, 20.162], [-0.124, 16.261, 20.162], [-1.918, 18.203, 20.162], [4.137, 14.707, 20.162], [2.343, 16.649, 20.162], [0.549, 18.591, 20.162], [-1.245, 20.533, 20.162], [4.81, 17.038, 20.162], [3.016, 18.98, 20.162], [1.222, 20.922, 20.162], [5.482, 19.368, 20.162], [3.688, 21.31, 20.162], [1.894, 23.252, 20.162], [0.25, 14.837, 22.218], [0.923, 17.167, 22.218], [-0.871, 19.109, 22.218], [2.044, 12.895, 22.218], [3.389, 17.556, 22.218], [1.595, 19.498, 22.218], [-0.199, 21.44, 22.218], [2.717, 15.225, 22.218], [4.062, 19.886, 22.218], [2.268, 21.828, 22.218], [5.183, 15.614, 22.218], [-1.544, 16.779, 22.218], [2.941, 24.158, 22.218], [5.856, 17.944, 22.218]]}, "work_of_adhesion_is_capped": "The calculated work to part is larger than the metal's own work of cohesion, so the work of adhesion is the latter. The work to part is the interface's, and a margin of under about 0.1 J/m² doesn't settle which would break first.", "run_times": ["search of a film's placings with PET-MAD (137 atoms): 63 s on 16 vCPUs (AMD EPYC).", "r²SCAN+rVV10 relaxation of a slab, 5 runs (56 to 137 atoms): 43 to 349 s each on 16 vCPUs (AMD EPYC)."]}